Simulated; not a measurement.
{"formula": "Na2ZnRhF7", "space_group": "Imma", "property": "band gap", "method": {"name": "HSE06, without phonons or spin–orbit coupling, but for the values that name the coupling", "program": "dft", "known_error": "In our tests on 13 compounds of Ru, Rh or Os without moments, to which it gave under 2.3 eV, HSE06's gap was always wider than the measured one, by 0.35 eV on average."}, "notes": ["If this gap lies between the filled and the empty d levels of Rh, excitations within that shell can absorb light far below it.", "Coordinates of k are in the reciprocal axes of the conventional cell."], "values": {"band_gap_eV": 4.4, "gap_type": "indirect", "valence_top_at": "Γ", "conduction_bottom_at": "zone-boundary point k = (0.5, 0, 0.5)", "least_direct_gap_eV": 4.46, "least_direct_gap_at": "zone-boundary point k = (0.5, 0, 0.5)", "band_gap_with_spin_orbit_eV": 4.34}, "structure": {"cell": {"a": 7.254, "b": 10.374, "c": 7.426}, "sites": [["Na", "4a", 0, 0, 0], ["Na", "4c", 0.25, 0.25, 0.25], ["Zn", "4d", 0.25, 0.25, 0.75], ["Rh", "4b", 0, 0, 0.5], ["F", "4e", 0, 0.25, 0.8449], ["F", "8h", 0, 0.095, 0.2662], ["F", "16j", 0.2084, 0.1168, 0.5549]], "relaxed_in": "r²SCAN", "starting_structure": "a calculated one from the Open Quantum Materials Database"}, "ground_state": {"method": "r²SCAN", "program": "dft", "energy_above_hull_meV_per_atom": 0, "band_gap_eV": 2.5, "magnetic_order": "none"}, "notes_on_the_results": {"notes": ["The gap with spin–orbit coupling is HSE06's, less the 0.06 eV that the coupling takes from the gap in r²SCAN on this structure."]}, "run_times": {"this_property": ["HSE06 single point with band energies (22 atoms, 45 k-points, bands at 5 k-points): 55 s on 16 vCPUs (Intel Xeon).", "r²SCAN+SOC single point with band energies (22 atoms, 45 k-points, with a search for the band edges over many further k-points): 29 s on 16 vCPUs (Intel Xeon).", "Together these used 22 vCPU-minutes.", "Of these, the runs added for a study of the band edges with spin–orbit coupling (methods run: r²SCAN+SOC) used 7.7 vCPU-minutes.", "A calculation may also rest on runs that weren't added for it."]}}